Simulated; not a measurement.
{"formula": "TiP2", "space_group": "Pnma", "property": "surface energy and work function", "of": {"face": "(2 1 0)", "termination": "Ti, with P at 0.32 Å beneath it as cut"}, "method": {"name": "r²SCAN on a slab", "program": "dft", "known_error": "In our r²SCAN tests, work functions were 0.2 eV too low on average and up to 0.7 (37 faces of 16 crystals), and five elements' mean surface energies within 21% of measurement; compounds' are untested."}, "notes": ["The surface stress is rough: in our test on one face of a metal, it went from 0.8 to 1.9 N/m with the mesh and the thickness.", "The cut breaks 21.3 Ti–P (2.55 to 2.61 Å) and 8.0 P–P (2.34 to 2.58 Å) bonds per nm², for the two new faces together.", "The slab is bare and stoichiometric. A learned potential (PET-OMat) chose its cut and starting positions, from which r²SCAN relaxed it. A reconstruction may have been missed, and no other thickness was tried."], "values": {"surface_energy_J_per_m2": 1.1, "work_function_eV": 4.46, "tensile_surface_stress_averaged_over_directions_N_per_m": 1.4, "outer_atoms_move_out_from_slab_middle_A": {"Ti": -0.3}}, "structure": {"cell": {"a": 6.158, "b": 3.351, "c": 8.268}, "sites": [["Ti", "4c", 0.2329, 0.25, 0.166], ["P", "4c", 0.0884, 0.25, 0.8624], ["P", "4c", 0.1208, 0.25, 0.46]], "relaxed_in": "r²SCAN", "starting_structure": "a calculated one from the Materials Project", "slab": {"atoms": 60, "thickness_A": 11.3, "surface_cell": {"a": 8.27, "b": 9.1, "gamma": 90.0}}}, "ground_state": {"method": "r²SCAN", "program": "dft", "energy_above_hull_meV_per_atom": 0, "magnetic_order": "none"}, "notes_on_the_results": {"notes": ["Another cut of this face gives 1.12 J/m²."]}, "run_times": {"this_property": ["The learned potential PET-OMat, first guess at the structure, which DFT may not use (12 atoms): 12 s on 4 vCPUs (AMD EPYC).", "The learned potential PET-OMat, screening and relaxations of candidate slabs, 3 runs (at most 112 atoms): from 42 s (1 face) to 4.3 min (14 faces) on 16 vCPUs (AMD EPYC), summing to 5.9 min.", "r²SCAN relaxation in a fixed cell, 5 runs (cell with vacuum): from 23 s (24 atoms, 55 k-points, 6 steps) to 86 s (48 atoms, 33 k-points, 6 steps) on 16 vCPUs (AMD EPYC), summing to 4.9 min.", "r²SCAN single point, 9 runs: from 11 s (12 atoms, 1,224 k-points) to 83 s (48 atoms, 85 k-points, cell with vacuum) on 16 vCPUs (AMD EPYC), summing to 4.8 min.", "Together these used 4.2 vCPU-hours.", "These runs were for 5 cuts of its faces together."]}}